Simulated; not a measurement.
{"formula": "KBOF2", "space_group": "P2_1/c", "property": "point defect", "of": {"defect": "F on O's site", "site": ["O", "4e", 0.1999, 0.1392, 0.2967]}, "method": {"name": "HSE06 supercell at one k-point, with the atoms held where r²SCAN left them after a search in PBEsol, and corrected for its size", "program": "VASP 6.6.1, with our DFT code for the band gap and the permittivities, and pydefect 0.10.1 for the correction"}, "notes": ["The remaining notes are on the crystal's structure and ground state.", "The gap in r²SCAN is typically 20 to 30% too narrow, by our tests."], "caution": "Some of these results are doubtful; see the notes after them.", "structure": {"cell": {"a": 9.732, "b": 6.919, "c": 15.077, "beta": 128.7}, "sites": [["K", "4e", 0.1039, 0.0928, 0.431], ["K", "4e", 0.2852, 0.5664, 0.5823], ["K", "4e", 0.347, 0.7163, 0.8527], ["B", "4e", 0.0844, 0.1476, 0.1762], ["B", "4e", 0.2859, 0.1079, 0.6913], ["B", "4e", 0.346, 0.2332, 0.8654], ["O", "4e", 0.1414, 0.2386, 0.6256], ["O", "4e", 0.1999, 0.1392, 0.2967], ["O", "4e", 0.3576, 0.0828, 0.8062], ["F", "4e", 0.051, 0.549, 0.6313], ["F", "4e", 0.0896, 0.7152, 0.3665], ["F", "4e", 0.2292, 0.5818, 0.1357], ["F", "4e", 0.3431, 0.1514, 0.9531], ["F", "4e", 0.421, 0.1662, 0.6827], ["F", "4e", 0.4902, 0.6547, 0.0692]], "relaxed_in": "r²SCAN", "starting_structure": "a measured one from the Crystallography Open Database"}, "values": {"host_band_gap_eV": 8.11, "stable_charges": [1, -1], "transition_levels": [{"charges": "+1/-1", "above_valence_band_eV": 5.84, "below_conduction_band_eV": 2.27}]}, "ground_state": {"method": "r²SCAN", "program": "our DFT code", "energy_above_hull_meV_per_atom": 0, "magnetic_order": "none"}, "notes_on_the_results": {"notes": ["Charges from +1 to −1 were calculated, in a supercell of 120 atoms whose images lie 11.9 Å apart. There, at one mean-value k-point, away from Γ, VASP relaxed 14 defect structures with PBEsol, and then, with r²SCAN, the best at each charge that the defect held. A relaxation stops, often at its first step in the second functional, once it is predicted to gain under 4 meV more in the first or 8 meV in the second, and that gain is counted. One that runs out of steps may have up to 50 meV left. The size correction (after Kumagai and Oba) uses a static permittivity of 4.8 to 5.6 by axis. Of three sites it is on the one that is lowest at a charge of +1, by 0.01 and 0.06 eV in PBEsol. Its other charges were started only there, and on another site its levels may differ.", "VASP then ran HSE06 on three of the defect's structures and on the perfect cell, with the atoms held. Those are the states that were stable in r²SCAN or might become so, and the hybrid hasn't tested any other charge. The valence-band top is the perfect cell's highest level, moved by r²SCAN's step from its k-point to the true top, and the gap of 8.1 eV is HSE06's by our DFT code.", "As the Fermi level rises through the gap, the defect's charge goes from +1 to −1. (+1/−1) lies 5.84 eV above the valence-band top and 2.27 eV below the conduction-band bottom. It takes more than one electron at once (negative U), and there the charge 0 lies 0.34 eV higher.", "Counting from the valence-band top, the study from r²SCAN's energies, in the same gap, has (+1/−1) at 5.76 eV.", "At a charge of +1, it has 2 B at 1.58 to 1.66 Å, where O had 2 B at 1.42 Å. At a charge of −1, it has 4 K at 2.42 to 2.85 Å, 4 F at 2.59 to 2.79 Å, 2 B at 2.81 to 2.87 Å and 1 O at 2.88 Å, where O had 2 B at 1.42 Å, 2 F at 2.35 Å and 1 K at 2.70 Å (of which 1 B is now 3.40 Å away), and lies 2.2 Å off the site, and 2 K atoms have moved 0.6 to 0.7 Å towards the defect's site.", "At a charge of −1 it has moved so far that it is really an interstitial beside a vacancy. Only the nearest neighbours are listed, so longer bonds may be left out.", "HSE06 often makes so wide a gap too narrow, by a few tenths of an eV or, in the widest, by over 2 eV, so levels may lie further from one edge or both than is given, and one just inside the true gap may be missed."], "on_the_method": {"known_error": "This sort of defect wasn't checked systematically, but donors' levels deeper than 0.1 eV were 0.3 eV from measured ones on average, and anion vacancies' 0.5 eV."}}, "run_times": {"this_property": ["Our DFT code, r²SCAN single point (60 atoms, 12 k-points): 32 s on 4 vCPUs (Intel Xeon Platinum 8375C).", "Our DFT code, HSE06 single point (60 atoms, 8 k-points): 3.5 min on 32 vCPUs (Intel Xeon).", "Our DFT code, r²SCAN single point with band energies (60 atoms, 45 k-points, bands at 4 k-points): 18 s on 16 vCPUs (Intel Xeon).", "Our DFT code, r²SCAN DFPT Γ-point phonons, permittivity and Born charges with their ground state (60 atoms, 12 k-points, further k-points of its own for the field's response): 9 s on one H100 GPU.", "pydefect, finite-size charge corrections, 15 runs: 2 to 4 s each on 4 vCPUs, summing to 36 s.", "Its runs, timed or not, include those on the perfect crystal, and the semilocal search for the defect's structures."]}}